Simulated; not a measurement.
{"formula": "In2SiTe6", "space_group": "C2/c", "property": "Bader charges", "method": {"name": "r²SCAN+rVV10, with Bader's analysis of the density", "program": "our DFT code", "known_error": "In our tests on over 100 crystals, our DFT code's and VASP's mean charges of an element differed by 0.01 e in the median, and by about 0.3 e at most, in perchlorates, where our DFT code's match a calculation with all the electrons."}, "notes": ["Sites are numbered by element in the order of the structure's list, and are given only where an element's atoms differ by 0.05 e or more.", "A Bader charge is not an oxidation state: in a salt it's usually smaller, and in an alloy it also counts how the atoms share the space.", "Our own script averages the atoms' charges, and gives any maximum of the density on a bond between two like atoms of a non-metal or metalloid to those atoms.", "The values leave out spin–orbit coupling.", "The remaining notes are on the crystal's structure and ground state.", "Without spin–orbit coupling, a narrow gap in r²SCAN+rVV10 of a compound of Sb, Te, Hg or Tl can be too wide as well as too narrow."], "values": {"mean_charges_e": {"In": 0.8, "Si": 0.87, "Te": -0.41}, "charges_of_unlike_sites_e": {"Te1": -0.26, "Te2": -0.47, "Te3": -0.51}, "mean_basin_volumes_Å3": {"In": 22.8, "Si": 15.8, "Te": 43.7}}, "structure": {"cell": {"a": 14.443, "b": 13.698, "c": 7.858, "beta": 119.9}, "sites": [["In", "8f", 0.2024, 0.1084, 0.4513], ["Si", "4e", 0, 0.356, 0.25], ["Te", "8f", 0.0827, 0.0578, 0.6365], ["Te", "8f", 0.1176, 0.4469, 0.5633], ["Te", "8f", 0.1325, 0.2655, 0.1828]], "relaxed_in": "r²SCAN+rVV10", "starting_structure": "a calculated one from the Alexandria database"}, "ground_state": {"method": "r²SCAN+rVV10", "program": "our DFT code", "energy_above_hull_meV_per_atom": 121, "magnetic_order": "none"}, "notes_on_the_results": {"notes": ["The basins leave out 4% of the cell, where the density is under 0.001 electrons per bohr³."]}, "run_times": {"this_property": ["Our DFT code, r²SCAN+rVV10 single point with Bader charges (18 atoms, 75 k-points): 27 s on 16 vCPUs (AMD EPYC)."]}}